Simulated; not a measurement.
{"formula": "Y2MoAl3", "space_group": "R-3m", "property": "magnetic moments under pressure", "method": {"name": "r²SCAN, from cells of slightly less and more volume with the shape and atoms relaxed, at 0 K", "program": "dft", "known_error": "In our tests of r²SCAN on three strongly magnetic metals, the net moment's fall with pressure was within 12% of the measured one in two of them, but three times too small in YFe₂, and in 29 crystals whose d ln m/d ln V was 1 or more, another meta-GGA found no magnetic order in half, and typically differed by a factor of two in the rest."}, "notes": ["The remaining notes are on the crystal's structure and ground state.", "r²SCAN can give a metal moments that are too large, or that the real one lacks, and can choose the wrong order."], "values": {"log_moment_slope_with_log_volume": 5.32, "hydrostatic_bulk_modulus_GPa": 95.1}, "structure": {"cell": {"a": 5.586, "c": 13.406}, "sites": [["Y", "6c", 0, 0, 0.3715], ["Mo", "3a", 0, 0, 0], ["Al", "9d", 0.5, 0, 0.5]], "relaxed_in": "r²SCAN", "starting_structure": "a calculated one from the Alexandria database"}, "ground_state": {"method": "r²SCAN", "program": "dft", "energy_above_hull_meV_per_atom": 40, "magnetic_order": "antiferromagnetic"}, "notes_on_the_results": {"notes": ["With 2% less and more volume (steps of 0.02 in ln V), and the shape and atoms relaxed, in the same magnetic order, the pressure changes by +1.98 and −1.83 GPa, which is a bulk modulus of 95.1 GPa. Each 1% of volume changes a by 0.37% and c by 0.26%.", "The integral of the spin density's size, which is 0.23 μB per atom, changes by −10.28% when squeezed and by +11.00% when stretched, so d ln m/d ln V is 5.32."]}, "run_times": {"this_property": ["r²SCAN relaxation in a fixed cell, 5 runs (12 atoms, 392 k-points, spin-polarised): from 10 s (1 step) to 19 s (3 steps) on 16 vCPUs (AMD EPYC), summing to 71 s."]}}